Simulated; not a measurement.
{"fragment": "Al(dmap)", "formula": "AlC5H12NO", "abbreviations": {"dmap": "1-dimethylamino-2-propoxide, C5H12NO"}, "face": "Cu(111)", "about": "Part of a network of reactions for the thermal atomic layer deposition of Cu on itself. The slab was cut from the crystal at rev-vdW-DF2's lattice (a = 3.608 Å), and is 6.2 Å thick, with its lowest 50% of atoms held. In rev-vdW-DF2's tests of this slab with Cl, CO and an adatom, a finer k-mesh than the energies' moved an energy of adsorption by up to 0.02 eV (1.4%), a wider cell (where the site was the same) by 0.03 eV (2.2%), and more held layers by 0.04 eV (3.0%), where the percentages are of those energies' mean size.", "method": "Plane-wave PAW DFT. rev-vdW-DF2 made the structures and vibrations, from starts that learned potentials proposed, and r²SCAN+rVV10, optB88-vdW and RPBE are single points on those structures. optB88-vdW is close kin to rev-vdW-DF2, so their agreement shows little, and RPBE has no dispersion, so it binds large fragments too weakly. A star marks what is adsorbed. Each fragment is alone in its cell on a clean face, where a film that grows is crowded and rough. Energies are electronic, with no zero-point energy unless they say so. The slab is Cu64, with its lowest 32 atoms held, in a cell of 0.90 nm² by 25 Å, with a dipole correction. Its k-mesh is 2×2 shifted for structures and 4×4 shifted for energies, which are extrapolated from a Gaussian smearing of 0.2 eV. Each energy had a search for lower electronic states. rev-vdW-DF2's also tested for a magnet, and the other methods have spin only where it found one. Free molecules and solids were relaxed in rev-vdW-DF2 too, in cells and meshes of their own, and each method has one cutoff for them and the slab. Atoms count as bonded within 1.22 times the sum of their covalent radii plus 0.1 Å, and hollows of different stacking aren't told apart. Wavenumbers are with the slab held still, so by the reduced mass the stretch of a bond to one of its atoms is too low, by up to about half where that atom is much the lighter.", "search": "The learned potential PET-MAD relaxed 112 starts, which were made by docking it at random sites. It then tried 96 changes to the lowest. Another learned potential relaxed 144 more starts. DFT relaxed 5 of the proposed structures.", "known_errors": ["Against 9 binding energies of H, O and small molecules on Ru, Rh and Ir, derived from measurements, the mean absolute error was 0.33 eV (29% of the mean size) in rev-vdW-DF2, 0.49 (43%) in r²SCAN+rVV10, 0.33 (29%) in optB88-vdW and 0.29 (25%) in RPBE. In rev-vdW-DF2, all of them were too strong. RPBE's error is mostly that of NH₃ and two alkanes, which it binds too weakly or not at all. In rev-vdW-DF2, 7 differences between them of over 0.2 eV (0.61 on average) were 25% off, and 100% had the right sign. So rev-vdW-DF2 missed our pass mark (0.2 eV and 25%, with differences under 50% off and 85% right in sign). Trends between faces are barely tested. No measured case had a halogen, a precursor or a large ligand, or was on Mo or a compound.", "In all 26 whole reactions that were checked against tabulated enthalpies (of metal halides, carbonyls and RuO₄), all four methods put the way from the gaseous precursor to the film too far uphill, by a mean 1.6 to 1.9 eV a molecule (47% to 57% of the mean size). Their spread doesn't show this error, and how it's shared among the steps is unknown.", "A random 75 early fragments were searched again, about three times as hard and from another seed. In rev-vdW-DF2 that found a state over 0.1 eV lower (3% of a mean formation energy) in 6 of them, by at most 0.8 eV. The larger ones among them had had about 50 to 65 starts on PET-MAD, where later ones have 112."], "formation_energy_eV": {"reaction": "Al(solid) + 5 CH4(g) + H2O(g) + NH3(g) → Al(dmap)* + 6.5 H2(g)", "rev-vdW-DF2": 2.12, "r²SCAN+rVV10": 2.47, "optB88-vdW": 1.83, "RPBE": 4.26, "range": "2.43 eV, 91% of their mean size (0.64 eV without RPBE)", "signs": "agree"}, "in_rev-vdW-DF2": {"bonded": "Al to 3 Cu", "bonds_to_the_slab_Å": {"Al1–Cu(s)": [2.44, 2.46, 2.53]}, "own_bonds_Å": {"C2–C6": 1.52, "Al1–O8": 1.75, "C6–O8": 1.41, "C6–C9": 1.53, "Al1–N12": 2.12, "C9–N12": 1.49, "N12–C13": 1.48, "N12–C17": 1.49}, "bader_charge_e": 0.93, "bader_charges_e": {"Al1": 1.8, "C2": 0.03, "C6": 0.56, "O8": -1.32, "C9": 0.28, "N12": -1.12, "C13": 0.28, "C17": 0.27}, "work_function_eV": {"clean": 5.02, "with_it": 3.25}, "d_band_centre_of_the_bonded_atoms_when_clean_eV": -2.44, "largest_move_of_a_slab_atom_Å": 0.04, "wavenumbers_cm-1": "22 29 41 64 83 115 138 145 215 236 246 259 274 298 337 393 433 466 486 547 695 813 858 912 937 983 1000 1065 1079 1087 1119 1163 1169 1225 1255 1293 1317 1346 1354 1387 1411 1420 1427 1429 1441 1445 1449 1450 2839 2903 2911 2918 2941 2971 2971 2997 3007 3024 3029 3030", "structure_Å": "Al1 0.00 0.00 2.00; C2 -1.13 -1.47 5.49; H3 -0.95 -2.55 5.44; H4 -1.07 -1.15 6.55; H5 -2.15 -1.28 5.12; C6 -0.11 -0.74 4.63; H7 0.91 -0.97 5.02; O8 -0.20 -1.16 3.29; C9 -0.33 0.77 4.67; H10 -1.41 0.98 4.54; H11 0.00 1.23 5.63; N12 0.37 1.42 3.53; C13 -0.12 2.80 3.33; H14 0.41 3.25 2.48; H15 -1.19 2.78 3.11; H16 0.07 3.40 4.24; C17 1.84 1.45 3.75; H18 2.08 2.04 4.65; H19 2.23 0.43 3.87; H20 2.33 1.90 2.88; Cu(s) 0.02 -1.53 -0.02; Cu(s) -1.28 0.69 0.03; Cu(s) 1.30 0.69 0.02"}, "run_times": ["a search for a fragment's poses with the learned potential PET-MAD (84 atoms): 534 s on 16 vCPUs (AMD EPYC).", "relaxations with a learned potential, and not DFT (84 atoms): 41 s on one shared H100.", "rev-vdW-DF2 relaxation of a slab, 6 runs (64 to 84 atoms): 33 to 348 s each on 16 vCPUs (AMD EPYC, Intel Xeon).", "rev-vdW-DF2 single point on a slab, with a search for lower electronic states, 3 runs (64 to 84 atoms): 22 to 551 s each on 16 vCPUs (AMD EPYC).", "r²SCAN+rVV10 single point on a slab, with a search for lower electronic states, 2 runs (64 to 84 atoms): 210 to 362 s each on 16 vCPUs (AMD EPYC).", "optB88-vdW single point on a slab, with a search for lower electronic states, 2 runs (64 to 84 atoms): 73 to 160 s each on 16 vCPUs (Intel Xeon).", "RPBE single point on a slab, with a search for lower electronic states, 2 runs (64 to 84 atoms): 50 to 96 s each on 16 vCPUs (AMD EPYC).", "rev-vdW-DF2 force constants of an adsorbate by finite differences in the DFT code, 4 runs (84 atoms): 538 to 1,294 s each on 16 vCPUs (AMD EPYC, Intel Xeon)."]}